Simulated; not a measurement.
{"formula": "La2Au4Ge3Sb", "space_group": "P-4m2", "property": "Mössbauer parameters", "of": {"nucleus": "121Sb"}, "method": {"name": "r²SCAN", "program": "dft", "known_error": "In our tests its isomer shifts missed 16 measured ones by 0.5 mm/s on average, and its quadrupole couplings missed 83 measured ones of various elements, three of them Sb's, by 10% in the median."}, "notes": ["The parameters are for atoms at rest. Velocities are for the γ ray of 37.13 keV. The coupling is eQVzz, for the ground level's tabulated quadrupole moment Q of −543 mb (Stone, IAEA, INDC(NDS)-0833, 2021).", "The isomer shift is against InSb, from the density at the nucleus by a straight line that is fitted to the measured shifts of 16 sites. In our tests that line put InSb itself at +0.47 mm/s, and not at zero. How well it ranks similar crystals hasn't been tested.", "Spin–orbit coupling is left out, which can move the gradients at and beside Au and Sb. In our tests it moved some heavy elements' by next to nothing, and Bi's in Bi₂Se₃ by over half."], "values": {"sites": {"Sb": {"isomer_shift_mm_per_s": -1.08, "quadrupole_coupling_mm_per_s": 6.18, "Vzz_1e21_V_per_m2": -14.1, "asymmetry": 0, "Vzz_axis": "along c"}}}, "structure": {"cell": {"a": 4.494, "c": 10.965}, "sites": [["La", "2g", 0, 0.5, 0.2305], ["Au", "1a", 0, 0, 0], ["Au", "1b", 0.5, 0.5, 0], ["Au", "2g", 0, 0.5, 0.6476], ["Ge", "1c", 0.5, 0.5, 0.5], ["Ge", "2g", 0, 0.5, 0.8741], ["Sb", "1d", 0, 0, 0.5]], "relaxed_in": "r²SCAN", "starting_structure": "a calculated one from the Alexandria database"}, "ground_state": {"method": "r²SCAN", "program": "dft", "energy_above_hull_meV_per_atom": 54, "magnetic_order": "none"}, "notes_on_the_results": {"notes": ["By Löwdin's projections, Sb's valence shell holds 1.71 s and 3.49 p electrons, of which the p orbital along the axis of Vzz holds 1.30 electrons, and the two across it 1.09 each on average. These counts move charge from anions to cations, so they compare only between sites with like neighbours, and to about 0.03 electron. In our tests such counts followed large changes of a gradient, but not always those of about 10%. In a few test crystals an s electron was worth about −19 mm/s of shift, and a p electron +1."]}, "run_times": {"this_property": ["r²SCAN single point with electric field gradients (10 atoms, 1,690 k-points): 28 s on 16 vCPUs (AMD EPYC).", "r²SCAN single point with electric field gradients (10 atoms, 784 k-points): 58 s on 4 vCPUs (AMD EPYC).", "r²SCAN single point (10 atoms, 384 k-points): 48 s on 4 vCPUs (AMD EPYC).", "Together these used 15 vCPU-minutes."]}}